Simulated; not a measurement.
{"formula": "La2Ti4O11", "space_group": "C2/c", "property": "Seebeck coefficient against doping and temperature", "of": {"carriers": "holes"}, "method": {"name": "Boltzmann equation at a constant relaxation time, on r²SCAN's bands with spin–orbit coupling", "program": "The DFT code and BoltzTraP2 26.3.1", "known_error": "In our only tests with gaps over 1 eV in r²SCAN, on three oxides and TiCoSb, whose gaps reach 2.2 eV, it fell short of all 14 measured coefficients, typically by a third. Our checks add no k-points between the lines that a note describes, so a value can occasionally be off by several times what they show, above all where many bands cross near an edge, as in a supercell."}, "notes": ["Each mass is that of one parabolic band with as many holes and the same conductivity or Seebeck coefficient.", "The values without an axis are for grains of all orientations side by side. In so low a symmetry the axes are the conductivity's principal ones, which are found anew at each doping and temperature.", "While one sign of carrier conducts, the coefficient depends on how the relaxation time changes with energy, and not on its length. The second set of values has scattering in proportion to the density of states, which in doped crystals missed measurements by more, nearly always falling short, and sometimes had the wrong sign.", "Doping only moves the Fermi level in the static crystal's bands, which is crude at 10²¹ per cm³. Phonon drag and polarons are left out, and whether the crystal can be so doped or so heated isn't calculated.", "The remaining notes are on the crystal's structure and ground state.", "In a wide-gap oxide of Ti, V, Nb, Ta, Mo or W, the gap in r²SCAN is typically 0 to 15% below the measured edge of absorption, by our tests."], "caution": "Some of these results are doubtful; see the notes after them.", "values": {"net_doping_per_cm3": [1e+18, 1e+19, 1e+20, 1e+21], "seebeck_coefficient_microvolt_per_K": {"300 K": [738, 540, 342, 151], "600 K": [800, 602, 403, 206], "900 K": [840, 641, 443, 246]}, "seebeck_coefficient_with_scattering_by_density_of_states_microvolt_per_K": {"300 K": [684, 486, 291, 118], "600 K": [766, 568, 370, 176], "900 K": [808, 610, 412, 214]}, "seebeck_coefficient_by_axis_microvolt_per_K": {"best conducting": {"300 K": [711, 512, 316, 174], "600 K": [808, 609, 410, null], "900 K": [null, null, null, null]}, "second": {"300 K": [776, 577, 379, 129], "600 K": [793, 595, 397, 204], "900 K": [845, 647, 449, 254]}, "third": {"300 K": [731, 533, 336, 146], "600 K": [797, 599, 400, 204], "900 K": [840, 642, 444, 247]}}, "conductivity_over_relaxation_time_1e18_per_ohm_m_s": {"300 K": [0.0059, 0.059, 0.58, 5.2], "600 K": [0.0039, 0.039, 0.39, 3.6], "900 K": [0.0028, 0.028, 0.28, 2.6]}, "conductivity_over_relaxation_time_by_axis_1e18_per_ohm_m_s": {"best conducting": {"300 K": [0.0083, 0.083, 0.8, 6.8], "600 K": [0.0051, 0.051, 0.51, null], "900 K": [null, null, null, null]}, "second": {"300 K": [0.0065, 0.065, 0.65, 6.3], "600 K": [0.0048, 0.048, 0.47, 4.2], "900 K": [0.0034, 0.034, 0.34, 3.2]}, "third": {"300 K": [0.0029, 0.029, 0.29, 2.5], "600 K": [0.0019, 0.019, 0.19, 1.7], "900 K": [0.0014, 0.013, 0.13, 1.3]}}, "fermi_level_below_the_valence_band_top_eV": {"300 K": [-0.16, -0.1, -0.04, 0.03], "600 K": [-0.38, -0.26, -0.14, -0.02], "900 K": [-0.62, -0.45, -0.27, -0.08]}, "conductivity_mass_in_electron_masses": {"300 K": [4.8, 4.8, 4.8, 5.4], "600 K": [7.1, 7.2, 7.2, 7.9], "900 K": [9.9, 9.9, 10, 11]}, "seebeck_mass_in_electron_masses": {"300 K": [6.6, 6.6, 6.6, 6.2], "600 K": [5.4, 5.4, 5.3, 5.1], "900 K": [4.9, 4.9, 4.9, 4.7]}, "highest_power_factor_over_relaxation_time_1e10_W_per_m_K2_s": {"300 K": 12, "600 K": 15, "900 K": 16}, "doping_at_that_power_factor_per_cm3": {"300 K": 7e+20, "600 K": 1e+21, "900 K": 1e+21}, "seebeck_coefficient_at_that_power_factor_microvolt_per_K": {"300 K": 179, "600 K": 206, "900 K": 246}, "gap_of_these_bands_eV": 3.64}, "structure": {"cell": {"a": 13.886, "b": 5.088, "c": 12.91, "beta": 109.36}, "sites": [["La", "8f", 0.1979, 0.0058, 0.0965], ["Ti", "8f", 0.0299, 0.4535, 0.9029], ["Ti", "8f", 0.1071, 0.0488, 0.3114], ["O", "4e", 0, 0.3391, 0.25], ["O", "8f", 0.0428, 0.1478, 0.6696], ["O", "8f", 0.0673, 0.3546, 0.0556], ["O", "8f", 0.1352, 0.2721, 0.438], ["O", "8f", 0.155, 0.2368, 0.9042], ["O", "8f", 0.2161, 0.1476, 0.2808]], "relaxed_in": "r²SCAN", "starting_structure": "a guess, made by putting other elements into another crystal's structure, and relaxing or resizing it with learned potentials"}, "ground_state": {"method": "r²SCAN", "program": "dft", "energy_above_hull_meV_per_atom": 0, "magnetic_order": "none"}, "notes_on_the_results": {"notes": ["The bands have a gap of 3.64 eV, against a gap of 3.64 eV without spin–orbit coupling. r²SCAN puts empty f bands too low and filled ones too high, so these results would be unreliable if the narrow f bands of La lay near a band edge, which this calculation doesn't tell.", "The sums count the calculated bands' states within 1.2 eV of the band edges, with BoltzTraP2's limit on the Fermi function's argument (fd._FD_XMAX) set to 60. For the second set, our script finds the mean squared velocity at each energy in bins of 0.005 meV, on up to eight randomly shifted k-meshes.", "BoltzTraP2 interpolated the bands from 327 k-points that symmetry leaves distinct, and misses further points near the edges by about 1 meV. The crystal's lattice planes lie up to 12.2 Å apart, so each k-point near a band edge was put on a line of 12 across the zone, at right angles to those planes. As a check, the sums were repeated with lines of half as many, and with a Fourier series that is smoother from one line to the next, each time with other random shifts. That changes the given tables of Seebeck coefficients and conductivities by 5% or less, with a coefficient's size taken as at least 86 μV/K and at most 500. Any that it changes by over 5%, or doesn't give, is null, as is an axis's coefficient wherever its conductivity is. So is any mass or power factor that rests on one, or itself changes by over 10%, or whose best doping isn't settled.", "The highest power factor is sought among the dopings of 10¹⁷ to 10²¹ per cm³ that give the coefficient the carriers' own sign, and leave the Fermi level within 0.5 eV of the gap. At 600 and 900 K it is still rising at one of those limits."]}, "run_times": {"this_property": ["r²SCAN+SOC single point with band energies, 2 runs (34 atoms, 30 k-points): 66 s (bands at 36 k-points) and 1.9 min (bands at 80 k-points) on 16 vCPUs (AMD EPYC).", "r²SCAN+SOC single point with band energies, 2 runs (34 atoms, 30 k-points): 2.7 min (bands at 125 k-points) and 4.6 min (bands at 124 k-points) on 16 vCPUs (Intel Xeon).", "BoltzTraP2, band interpolation and Boltzmann transport, 3 runs (34 atoms, 40 bands): from 65 s to 72 s (both of those: 327 irreducible k-points) on 4 vCPUs (AMD EPYC), summing to 3.4 min.", "Together these used 3.0 vCPU-hours."]}}